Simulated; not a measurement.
{"series": "The ions of MoFX (X doubly bound), in the gas", "what_changes": "the ligand X", "about": "These values are gathered from the members' own records, and the series may have further members that aren't given here. A pair of members is compared in the methods that have both. The methods disagree on it if two put it in opposite orders, each by more than any stated margin, and it's otherwise too close to tell if one is within that margin. Signs are counted likewise. A percentage is null where the mean size is within the margin. Agreement between methods doesn't show that they're right.", "quantities": [{"quantity": "the vertical ionisation energy, in eV", "methods_and_checks": ["Single points in PySCF, in a triple-zeta basis with diffuse functions (quadruple zeta for CCSD(T)), on ωB97X-D3(BJ) structures, with a shared spin–orbit shift and, unless the value is vertical, zero-point energy. A member may never have been made. The check that follows covers only the members that are marked as within it. On 24 measured vertical ionisation energies of transition metals' compounds (d⁰ and d¹⁰ halides and oxides, metallocenes and two carbonyls), ωB97M-V is off by a mean of 0.22 eV (2.3%), which passes the limit of 5% that was set beforehand, as do its trends."], "members": [{"member": "MoOF (X = O)", "ωB97M-V": 8.54, "PBE0-D3(BJ)": 8.68, "r²SCAN-D4": 8.73, "B2GP-PLYP-D3(BJ)": 8.52, "CCSD(T)": 8.61}, {"member": "MoSF (X = S)", "note": "In the reference determinant of CCSD(T), MoSF⁺ at the neutral's structure is a mixture of spins (⟨S²⟩ is 2.27, against 2.00 for a pure triplet), which makes CCSD(T) and B2GP-PLYP-D3(BJ) less sure.", "ωB97M-V": 8.66, "PBE0-D3(BJ)": 8.75, "r²SCAN-D4": 8.78, "B2GP-PLYP-D3(BJ)": 8.83, "CCSD(T)": 8.73}, {"member": "Mo(NtBu)F (X = NtBu, tert-butylimido)", "note": "In the reference determinant of CCSD(T), Mo(NtBu)F⁺ at the neutral's structure is a mixture of spins (⟨S²⟩ is 2.17, against 2.00 for a pure triplet), which makes CCSD(T) and B2GP-PLYP-D3(BJ) less sure.", "ωB97M-V": 7.75, "PBE0-D3(BJ)": 7.85, "r²SCAN-D4": 7.96, "B2GP-PLYP-D3(BJ)": 8.0, "CCSD(T)": 7.94}], "agreement": {"margin": 0.05, "all methods": {"on_each_member's_sign": {"agree": 3, "disagree": 0}, "on_each_pair's_order": {"agree": 2, "disagree": 0, "too_close_to_tell": 1}}, "PBE0-D3(BJ) against ωB97M-V": {"on_each_member's_sign": {"agree": 3, "disagree": 0}, "on_each_pair's_order": {"agree": 3, "disagree": 0}, "mean_difference": 0.11, "mean_absolute_difference_as_percent_of_the_mean_size": 1.3, "mean_absolute_difference_in_changes_between_members_as_percent_of_their_mean_size": 5.5}, "r²SCAN-D4 against ωB97M-V": {"on_each_member's_sign": {"agree": 3, "disagree": 0}, "on_each_pair's_order": {"agree": 2, "disagree": 0, "too_close_to_tell": 1}, "mean_difference": 0.173, "mean_absolute_difference_as_percent_of_the_mean_size": 2.1, "mean_absolute_difference_in_changes_between_members_as_percent_of_their_mean_size": 9.9}, "B2GP-PLYP-D3(BJ) against ωB97M-V": {"on_each_member's_sign": {"agree": 3, "disagree": 0}, "on_each_pair's_order": {"agree": 3, "disagree": 0}, "mean_difference": 0.133, "mean_absolute_difference_as_percent_of_the_mean_size": 1.8, "mean_absolute_difference_in_changes_between_members_as_percent_of_their_mean_size": 29.7}, "CCSD(T) against ωB97M-V": {"on_each_member's_sign": {"agree": 3, "disagree": 0}, "on_each_pair's_order": {"agree": 3, "disagree": 0}, "mean_difference": 0.11, "mean_absolute_difference_as_percent_of_the_mean_size": 1.3, "mean_absolute_difference_in_changes_between_members_as_percent_of_their_mean_size": 13.2}}}, {"quantity": "the adiabatic ionisation energy, in eV", "methods_and_checks": ["Single points in PySCF, in a triple-zeta basis with diffuse functions (quadruple zeta for CCSD(T)), on ωB97X-D3(BJ) structures, with a shared spin–orbit shift and, unless the value is vertical, zero-point energy. A member may never have been made. Each ion has the lowest form that any start reached. Other isomers weren't searched for, and may lie lower. The check that follows covers only the members that are marked as within it. On 23 measured adiabatic ionisation energies of transition metals' compounds (small oxides, carbonyls, Cp compounds and three monofluorides), ωB97M-V is off by a mean of 0.22 eV (2.9%), which passes the limit of 5% that was set beforehand, as do its trends."], "members": [{"member": "MoOF (X = O)", "ωB97M-V": 8.39, "PBE0-D3(BJ)": 8.53, "r²SCAN-D4": 8.61, "B2GP-PLYP-D3(BJ)": 8.42, "CCSD(T)": 8.54}, {"member": "MoSF (X = S)", "note": "In the reference determinant of CCSD(T), MoSF⁺ is a mixture of spins (⟨S²⟩ is 2.18, against 2.00 for a pure triplet), which makes CCSD(T) and B2GP-PLYP-D3(BJ) less sure.", "ωB97M-V": 8.43, "PBE0-D3(BJ)": 8.49, "r²SCAN-D4": 8.45, "B2GP-PLYP-D3(BJ)": 8.45, "CCSD(T)": 8.47}, {"member": "Mo(NtBu)F (X = NtBu, tert-butylimido)", "note": "In the reference determinant of B2GP-PLYP-D3(BJ), Mo(NtBu)F⁺ is a mixture of spins (⟨S²⟩ is 2.28, against 2.00 for a pure triplet), which makes B2GP-PLYP-D3(BJ) less sure.", "ωB97M-V": 7.46, "PBE0-D3(BJ)": 7.48, "r²SCAN-D4": 7.42, "B2GP-PLYP-D3(BJ)": 7.51, "CCSD(T)": 7.58}], "agreement": {"margin": 0.05, "all methods": {"on_each_member's_sign": {"agree": 3, "disagree": 0}, "on_each_pair's_order": {"agree": 2, "disagree": 0, "too_close_to_tell": 1}}, "PBE0-D3(BJ) against ωB97M-V": {"on_each_member's_sign": {"agree": 3, "disagree": 0}, "on_each_pair's_order": {"agree": 2, "disagree": 0, "too_close_to_tell": 1}, "mean_difference": 0.0733, "mean_absolute_difference_as_percent_of_the_mean_size": 0.9, "mean_absolute_difference_in_changes_between_members_as_percent_of_their_mean_size": 12.4}, "r²SCAN-D4 against ωB97M-V": {"on_each_member's_sign": {"agree": 3, "disagree": 0}, "on_each_pair's_order": {"agree": 2, "disagree": 0, "too_close_to_tell": 1}, "mean_difference": 0.0667, "mean_absolute_difference_as_percent_of_the_mean_size": 1.2, "mean_absolute_difference_in_changes_between_members_as_percent_of_their_mean_size": 26.8}, "B2GP-PLYP-D3(BJ) against ωB97M-V": {"on_each_member's_sign": {"agree": 3, "disagree": 0}, "on_each_pair's_order": {"agree": 2, "disagree": 0, "too_close_to_tell": 1}, "mean_difference": 0.0333, "mean_absolute_difference_as_percent_of_the_mean_size": 0.4, "mean_absolute_difference_in_changes_between_members_as_percent_of_their_mean_size": 3.1}, "CCSD(T) against ωB97M-V": {"on_each_member's_sign": {"agree": 3, "disagree": 0}, "on_each_pair's_order": {"agree": 2, "disagree": 0, "too_close_to_tell": 1}, "mean_difference": 0.103, "mean_absolute_difference_as_percent_of_the_mean_size": 1.3, "mean_absolute_difference_in_changes_between_members_as_percent_of_their_mean_size": 11.3}}}, {"quantity": "the adiabatic electron affinity, in eV", "methods_and_checks": ["Single points in PySCF, in a triple-zeta basis with diffuse functions (quadruple zeta for CCSD(T)), on ωB97X-D3(BJ) structures, with a shared spin–orbit shift and, unless the value is vertical, zero-point energy. A member may never have been made. Each ion has the lowest form that any start reached. Other isomers weren't searched for, and may lie lower. The check that follows covers only the members that are marked as within it. On 36 measured adiabatic electron affinities of transition metals' compounds (mostly oxides and carbonyls, with only two halides), ωB97M-V is off by a mean of 0.20 eV (9.8%), which passes the limit of 12% that was set beforehand, as do its trends."], "members": [{"member": "MoOF (X = O)", "ωB97M-V": 1.38, "PBE0-D3(BJ)": 1.13, "r²SCAN-D4": 1.09, "B2GP-PLYP-D3(BJ)": 1.29, "CCSD(T)": 1.36}, {"member": "MoSF (X = S)", "note": "The triplet of MoSF⁻ lies too close to its quintet to be sure of its spin.", "ωB97M-V": 1.72, "PBE0-D3(BJ)": 1.71, "r²SCAN-D4": 1.66, "B2GP-PLYP-D3(BJ)": 1.61, "CCSD(T)": 1.61}, {"member": "Mo(NtBu)F (X = NtBu, tert-butylimido)", "note": "In the reference determinant of B2GP-PLYP-D3(BJ), Mo(NtBu)F⁻ is a mixture of spins (⟨S²⟩ is 2.18, against 2.00 for a pure triplet), which makes B2GP-PLYP-D3(BJ) less sure.", "ωB97M-V": 1.22, "PBE0-D3(BJ)": 0.87, "r²SCAN-D4": 0.76, "B2GP-PLYP-D3(BJ)": 1.17, "CCSD(T)": 1.19}], "agreement": {"margin": 0.05, "all methods": {"on_each_member's_sign": {"agree": 3, "disagree": 0}, "on_each_pair's_order": {"agree": 3, "disagree": 0}}, "PBE0-D3(BJ) against ωB97M-V": {"on_each_member's_sign": {"agree": 3, "disagree": 0}, "on_each_pair's_order": {"agree": 3, "disagree": 0}, "mean_difference": -0.203, "mean_absolute_difference_as_percent_of_the_mean_size": 14.1, "mean_absolute_difference_in_changes_between_members_as_percent_of_their_mean_size": 68.0}, "r²SCAN-D4 against ωB97M-V": {"on_each_member's_sign": {"agree": 3, "disagree": 0}, "on_each_pair's_order": {"agree": 3, "disagree": 0}, "mean_difference": -0.27, "mean_absolute_difference_as_percent_of_the_mean_size": 18.7, "mean_absolute_difference_in_changes_between_members_as_percent_of_their_mean_size": 80.0}, "B2GP-PLYP-D3(BJ) against ωB97M-V": {"on_each_member's_sign": {"agree": 3, "disagree": 0}, "on_each_pair's_order": {"agree": 3, "disagree": 0}, "mean_difference": -0.0833, "mean_absolute_difference_as_percent_of_the_mean_size": 5.8, "mean_absolute_difference_in_changes_between_members_as_percent_of_their_mean_size": 12.0}, "CCSD(T) against ωB97M-V": {"on_each_member's_sign": {"agree": 3, "disagree": 0}, "on_each_pair's_order": {"agree": 3, "disagree": 0}, "mean_difference": -0.0533, "mean_absolute_difference_as_percent_of_the_mean_size": 3.7, "mean_absolute_difference_in_changes_between_members_as_percent_of_their_mean_size": 18.0}}}, {"quantity": "the peak of the total cross section for ionisation by electrons, in Å²", "methods_and_checks": ["The binary-encounter-Bethe (BEB) model, on PySCF's Hartree–Fock orbitals with its threshold moved to DFT's ionisation energy, or on G₀W₀'s levels from ωB97X-D3(BJ). Both have core potentials beyond Ne. On 1 measured peak cross section of a transition metal's compound, BEB on Hartree–Fock's levels is off by 0.30 Å² (2.0%), but that is too few to judge."], "members": [{"member": "MoOF (X = O)", "BEB on Hartree–Fock's levels": 6.47, "BEB on G₀W₀'s levels": 7.71}, {"member": "MoSF (X = S)", "BEB on Hartree–Fock's levels": 8.84, "BEB on G₀W₀'s levels": 10.3}, {"member": "Mo(NtBu)F (X = NtBu, tert-butylimido)", "BEB on Hartree–Fock's levels": 17.2, "BEB on G₀W₀'s levels": 20.2}], "agreement": {"BEB on G₀W₀'s levels against BEB on Hartree–Fock's levels": {"on_each_member's_sign": {"agree": 3, "disagree": 0}, "on_each_pair's_order": {"agree": 3, "disagree": 0}, "mean_difference": 1.9, "mean_absolute_difference_as_percent_of_the_mean_size": 17.5, "mean_absolute_difference_in_changes_between_members_as_percent_of_their_mean_size": 16.4}}}, {"quantity": "the mean static electronic polarisability, in Å³", "methods_and_checks": ["ωB97M-V without its VV10 term, in PySCF, with all electrons in x2c-TZVPPall and diffuse functions. The polarisability is the electronic part alone, from the dipole in small static fields. The check that follows covers only the members that are marked as within it. On 16 measured polarisabilities (of hydrides, halides, three metallocenes and OsO4), ωB97M-V is off by a mean of 0.31 Å³ (3.6%), which passes the limit of 6% that was set beforehand, as do its trends."], "members": [{"member": "MoOF (X = O)", "ωB97M-V": 7.14}, {"member": "MoSF (X = S)", "ωB97M-V": 9.61}, {"member": "Mo(NtBu)F (X = NtBu, tert-butylimido)", "ωB97M-V": 15.9}]}]}